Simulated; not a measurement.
{"formula": "NiPd12Pt3", "space_group": "P4/mmm", "property": "plasma frequency and Fermi velocity", "method": {"name": "r²SCAN", "program": "The DFT code and BoltzTraP2 26.3.1", "known_error": "In our tests on 28 metals, its plasma frequencies missed the measured ones by 13% in the median and were mostly too high, most of all in the magnets Fe and FeSn, at 1.7 and 2.6 times the measured."}, "notes": ["BoltzTraP2 interpolated the bands from 10710 irreducible k-points. The sums over the Fermi surface are at 300 K, without spin–orbit coupling. The plasma frequency is Drude's, unscreened. All electrons are taken to have one mean free path λ, which isn't calculated. Correlations that make electrons heavier are left out.", "These are the figures of the magnetic order that is given, and can change much with that order.", "The remaining notes are on the crystal's structure and ground state.", "r²SCAN can give a metal moments that are too large, or that the real one lacks, and can choose the wrong order."], "values": {"plasma_frequency_eV": 5.34, "rms_fermi_velocity_1e5_m_per_s": 3.4, "resistivity_times_mean_free_path_1e-16_ohm_m2": 7.8, "lowest_plasma_frequency_eV": 4.88, "highest_plasma_frequency_eV": 5.56, "resistivity_times_mean_free_path_along_best_axis_1e-16_ohm_m2": 7.17, "resistivity_times_mean_free_path_along_worst_axis_1e-16_ohm_m2": 9.45, "spin_polarisation_of_current_percent": 7}, "structure": {"cell": {"a": 3.892, "c": 15.61}, "sites": [["Ni", "1a", 0, 0, 0], ["Pd", "1c", 0.5, 0.5, 0], ["Pd", "1d", 0.5, 0.5, 0.5], ["Pd", "2h", 0.5, 0.5, 0.2459], ["Pd", "4i", 0, 0.5, 0.1192], ["Pd", "4i", 0, 0.5, 0.3734], ["Pt", "1b", 0, 0, 0.5], ["Pt", "2g", 0, 0, 0.2472]], "relaxed_in": "r²SCAN", "starting_structure": "a calculated one from the Alexandria database"}, "ground_state": {"method": "r²SCAN", "program": "dft", "energy_above_hull_meV_per_atom": 28, "magnetic_order": "ferromagnetic"}, "notes_on_the_results": {"notes": ["The plasma frequency is 5.56 eV in the ab plane and 4.88 along c, with a root mean square of 5.34.", "The resistivity times λ is 7.17 × 10⁻¹⁶ Ω m² in the ab plane and 9.45 along c, with a harmonic mean of 7.80.", "The mean plasma frequency is 3.90 eV for the majority spin and 3.65 eV for the minority spin, which add in squares. In these sums the two spins have 0.31 and 1.08 states per eV and atom, with root-mean-square velocities of 5.25 and 2.64 × 10⁵ m/s. With one relaxation time, the current's spin polarisation is 7%, in favour of the majority spin."]}, "run_times": {"this_property": ["r²SCAN single point with band energies, 83 runs (16 atoms, 1,152 k-points, spin-polarised): from 61 s (bands at 160 k-points) to 5.9 min (bands at 225 k-points) on 16 vCPUs, summing to 3.2 h.", "BoltzTraP2, band interpolation and Boltzmann transport, 5 runs (16 atoms): from 19 s (41 bands, 44 irreducible k-points) to 45 s (44 bands, 1,467 irreducible k-points) on 4 vCPUs (Intel Xeon), summing to 2.5 min.", "BoltzTraP2, band interpolation and Boltzmann transport, 2 runs (16 atoms, 44 bands): 2.3 min (3,900 irreducible k-points) and 15 min (10,710 irreducible k-points) on 32 vCPUs (AMD EPYC).", "Together these used 61 vCPU-hours."]}}